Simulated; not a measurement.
{"formula": "Ba3Ce2O5F2", "space_group": "I4/mmm", "property": "relaxed structure and formation energy", "method": {"name": "r²SCAN+U (U = 1 eV on Ce)", "program": "dft", "known_error": "On oxides and halides of Ce and uranium in our tests, it missed measured formation enthalpies by 0.04 eV per atom on average."}, "notes": ["A learned potential took the relaxation's first steps, and DFT finished it. No distortion of lower symmetry was looked for, except any that an order of spins or orbitals brings, so the crystal may be unstable against one.", "The hull is built from a list of measured and predicted phases of these elements, in the same method. Most of those were relaxed by a learned potential and then loosely by DFT, which in a few left the potential's cell as it was.", "The energies of the metals with a U, and of O₂, F₂ and Cl₂, each have a shift that is fitted to measured formation enthalpies.", "In our tests on fluorides of Cr and Co, the method favoured the metal's higher valence by about 0.2 eV per metal atom, which bears on the energy above the hull.", "A label such as Ba1 counts that element's sites, in the structure's order.", "The formation energy is relative to bcc Ba, Ce's fitted energy, O₂'s fitted energy and F₂'s fitted energy.", "Our list of phases has no other structure of this formula, so none was compared.", "The electrons with a U may settle in several states, and this is the lowest that a search found in this cell. The moment on Ce is the spin alone, without the orbital moment, which opposes the spin and is usually larger.", "Its gap is called direct or indirect in the zone of the magnetic cell, which is twice as large as the crystal's primitive cell and folds its bands.", "In our tests on UO₂, CeO₂ and CeF₃, the gap in r²SCAN+U was about 1 to 3 eV too narrow (against the measured gaps in Chen and Kaltsoyannis, J. Phys. Chem. C 126, 11426, 2022; Lukens et al., Chemical Science, 2023; and Itoh et al., Journal of Luminescence, 2009).", "r²SCAN+U can choose the wrong magnetic order, or give one to a crystal that really has none."], "caution": "Some of these results are doubtful; see the notes after them.", "structure": {"cell": {"a": 4.562, "c": 23.204}, "sites": [["Ba", "2a", 0, 0, 0], ["Ba", "4e", 0, 0, 0.178], ["Ce", "4e", 0, 0, 0.4015], ["O", "2b", 0, 0, 0.5], ["O", "8g", 0, 0.5, 0.1131], ["F", "4e", 0, 0, 0.2896]], "relaxed_in": "r²SCAN+U (U = 1 eV on Ce)", "before_relaxation": {"source": "a calculated one from the Alexandria database", "space_group": "I4/mmm", "cell": {"a": 4.469, "c": 24.1}, "sites": [["Ba", "2a", 0, 0, 0], ["Ba", "4e", 0, 0, 0.1809], ["Ce", "4e", 0, 0, 0.4046], ["O", "2b", 0, 0, 0.5], ["O", "8g", 0, 0.5, 0.1155], ["F", "4e", 0, 0, 0.2911]]}}, "values": {"formation_energy_eV_per_atom": -3.488, "energy_above_hull_meV_per_atom": 106, "band_gap_eV": 0.24, "gap_is_direct": false, "least_direct_gap_eV": 0.26, "density_g_per_cm3": 5.57, "volume_Å3_per_atom": 20.12, "magnetic_order": "antiferromagnetic", "kind_of_order_is_decided_in_this_method": false, "net_moment_μB_per_formula_unit": 0.0, "dimensions_of_bonding": 3, "is_polar": false, "nearest_neighbours_Å": {"Ce–O": 2.28, "Ba–F": 2.59, "Ba–O": 2.73}, "neighbours": {"Ba1": "12 O (4 at 3.23 and 8 at 3.48 Å) [BaO₁₂ cuboctahedron]", "Ba2": "5 F (1 at 2.59 and 4 at 3.31 Å) and 4 O at 2.73 Å", "Ce": "5 O (1 at 2.28 and 4 at 2.31 Å) and 1 F at 2.60 Å [CeO₅F octahedron, angles 82 to 98°]", "O1": "2 Ce at 2.28 Å (180° apart) and 4 Ba at 3.23 Å", "O2": "2 Ce at 2.31 Å (163° apart) and 4 Ba (2 at 2.73 and 2 at 3.48 Å)", "F": "5 Ba (1 at 2.59 and 4 at 3.31 Å) and 1 Ce at 2.60 Å"}, "shortest_distances_of_other_pairs_Å": {"Ba–Ce": 3.72}, "lowest_mixture_of_other_formulas": [{"formula": "BaCe2O4", "space_group": "Pnma", "share_of_atoms": 0.583, "formation_energy_eV_per_atom": -3.552, "structure_is_from": "the Materials Project"}, {"formula": "BaF2", "space_group": "Fm-3m", "share_of_atoms": 0.25, "formation_energy_eV_per_atom": -4.197, "structure_is_from": "the Materials Project"}, {"formula": "BaO", "space_group": "Fm-3m", "share_of_atoms": 0.167, "formation_energy_eV_per_atom": -2.833, "structure_is_from": "the Materials Project"}], "energy_above_that_mixture_meV_per_atom": 106}, "notes_on_the_results": {"notes": ["The lowest orders that were compared lie within 1 meV per magnetic atom of each other, so in this method the crystal would order only below about 10 K, if at all, unless other pairs of spins couple more strongly.", "Through its 12 O, Ba1 shares faces with 6 Ba and 8 Ce, and corners with 12 Ba. Through its 4 O and 5 F, Ba2 shares faces with 5 Ba and 4 Ce, edges with 4 Ba, and corners with 8 Ba and 1 Ce. Through its 5 O and 1 F, Ce shares faces with 8 Ba, and corners with 1 Ba and 5 Ce (Ce–O–Ce 163 to 180°).", "The magnetic order is undecided, since the lowest states are too close to rank with confidence.", "Occupations of the f shells' natural orbitals, out of 1 for each spin, with U = 1 eV on Ce: Ce, majority 0.97, 0.05 × 2, 0.03, 0.02, 0.01 × 2 and minority 0.03 × 2, 0.02 × 2, 0.01 × 2, 0.00."]}, "run_times": {"relaxation_and_ground_state": ["The learned potential PET-MAD, first guess at the structure, which DFT may not use (12 atoms): 9 s on 4 vCPUs (Intel Xeon).", "r²SCAN+U single point, 15 runs: from 25 s (12 atoms, 100 k-points, light settings) to 2.1 min (12 atoms, 49 k-points, spin-polarised) on 4 vCPUs (Intel Xeon), summing to 19 min.", "r²SCAN+U single point, 5 runs (24 atoms, spin-polarised): from 37 s (64 k-points, light settings) to 58 s (100 k-points) on 16 vCPUs, summing to 4.2 min.", "r²SCAN+U search for the lowest filling of the orbitals, 2 runs (spin-polarised, light settings): 51 s (24 atoms, 9 k-points) and 4.5 min (12 atoms, 25 k-points) on 4 vCPUs (Intel Xeon).", "r²SCAN+U relaxation (12 atoms, 243 k-points, spin-polarised, 8 steps): 2.0 min on 16 vCPUs (Intel Xeon).", "r²SCAN+U single point with band energies, 2 runs (24 atoms, 100 k-points, spin-polarised): 59 s (bands at 19 k-points) and 1.7 min (bands at 76 k-points) on 16 vCPUs (Intel Xeon).", "Together these used 4.0 vCPU-hours."]}}